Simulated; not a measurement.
{"formula": "In3GaSn2", "space_group": "Cmmm", "property": "Bader charges", "method": {"name": "r²SCAN, with Bader's analysis of the density", "program": "our DFT code", "known_error": "In our tests on over 100 crystals, our DFT code's and VASP's mean charges of an element differed by 0.01 e in the median, and by about 0.3 e at most, in perchlorates, where our DFT code's match a calculation with all the electrons."}, "notes": ["Sites are numbered by element in the order of the structure's list, and are given only where an element's atoms differ by 0.05 e or more.", "A Bader charge is not an oxidation state: in a salt it's usually smaller, and in an alloy it also counts how the atoms share the space.", "Our own script averages the atoms' charges, and gives any maximum of the density on a bond between two like atoms of a non-metal or metalloid to those atoms.", "Electrons between the atoms, as in an electride, count as an atom's unless the density has a maximum there.", "The values leave out spin–orbit coupling.", "The remaining notes are on the crystal's structure and ground state.", "r²SCAN puts grey tin, the reference for Sn, about 0.1 eV per atom too far below white tin, the metal (against the real difference in Mehl et al., arXiv:2010.07168). So a metal's formation energy can be about 0.1 eV too high for each Sn atom, as our fit to measured intermetallics also finds, with a wide scatter. That changes its energy above the hull only where elemental Sn is a competing phase."], "caution": "The crystal's structure or ground state is in some doubt; see the notes after the results.", "structure": {"cell": {"a": 3.682, "b": 19.52, "c": 4.462}, "sites": [["In", "2a", 0, 0, 0], ["In", "4i", 0, 0.3138, 0], ["Ga", "2c", 0.5, 0, 0.5], ["Sn", "4j", 0, 0.1238, 0.5]], "relaxed_in": "r²SCAN", "starting_structure": "a calculated one from the Alexandria database"}, "values": {"mean_charges_e": {"In": 0.15, "Ga": -0.15, "Sn": -0.15}, "charges_of_unlike_sites_e": {"In1": 0.19, "In2": 0.13}, "mean_basin_volumes_Å3": {"In": 26.8, "Ga": 20.5, "Sn": 29.8}}, "ground_state": {"method": "r²SCAN", "program": "our DFT code", "energy_above_hull_meV_per_atom": 106, "magnetic_order": "none"}, "notes_on_the_results": {"notes": ["The remaining notes are on the crystal's structure and ground state.", "The crystal's relaxation moved far from the starting structure."]}, "run_times": {"this_property": ["Our DFT code, r²SCAN single point with Bader charges (6 atoms, 560 k-points): 20 s on 4 vCPUs (AMD EPYC)."]}}